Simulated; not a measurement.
{"formula": "Co2TiTe3", "space_group": "P2_1/m", "property": "relaxed structure and formation energy", "method": {"name": "r²SCAN+rVV10", "program": "dft", "known_error": "On layered crystals in our tests, it missed measured formation enthalpies by 0.08 eV per atom and volumes by 1.9% on average. Its competing phases and elements may have used any of our builds. Put on one zero, their energies agreed within 0.13 meV per atom in nine of ten, but about one magnetic run in fifty ended in another state."}, "notes": ["A learned potential took the relaxation's first steps, and DFT finished it. No distortion of lower symmetry was looked for, except any that an order of spins or orbitals brings, so the crystal may be unstable against one.", "The values with spin–orbit coupling rest on a further run, with no atom moved and the spins started along c. All the others leave it out.", "The hull is built from a list of measured and predicted phases of these elements, in the same method. Most of those were relaxed by a learned potential and then loosely by DFT, which in a few left the potential's cell as it was.", "In our tests the cohesive energies of 22 transition metals missed by 0.4 eV per atom on average, and a compound carries its elements' errors in proportion.", "The states at the Fermi level are averaged over about 0.1 eV.", "A label such as Co1 counts that element's sites, in the structure's order.", "Our list of phases has no other structure of this formula, so none was compared.", "r²SCAN+rVV10 can give a metal moments that are too large, or that the real one lacks, and can choose the wrong order.", "r²SCAN puts the magnetic metals Cr, Fe and Co too low in energy beside many of their compounds, so this crystal's energy above the hull may be too high."], "caution": "Some of these results are doubtful; see the notes after them.", "values": {"formation_energy_eV_per_atom": -0.393, "energy_above_hull_meV_per_atom": 71, "cohesive_energy_eV_per_atom": 4.13, "band_gap_eV": 0.0, "states_at_fermi_level_per_eV_per_atom": 0.35, "unenhanced_sommerfeld_coefficient_mJ_per_K2_per_mol_of_atoms": 0.84, "density_g_per_cm3": 6.55, "volume_Å3_per_atom": 23.16, "magnetic_order": "antiferromagnetic", "kind_of_order_is_decided_in_this_method": false, "net_moment_μB_per_formula_unit": 0.0, "formation_energy_with_spin_orbit_eV_per_atom": -0.386, "band_gap_with_spin_orbit_eV": 0.0, "states_at_fermi_level_with_spin_orbit_per_eV_per_atom": 0.36, "dimensions_of_bonding": 2, "is_polar": false, "nearest_neighbours_Å": {"Co–Te": 2.53, "Co–Ti": 2.59}, "neighbours": {"Co1": "4 Te (3 at 2.53 and 1 at 2.54 Å), 2 Co at 2.58 Å and 3 Ti (2 at 2.59 and 1 at 2.62 Å) [CoTe₄ tetrahedron, angles 99 to 119°]", "Co2": "4 Te (1 at 2.55, 1 at 2.57 and 2 at 2.58 Å), 2 Co at 2.74 Å and 2 Ti at 3.03 Å [CoTe₄ tetrahedron, angles 96 to 116°]", "Ti": "5 Co (2 at 2.59, 1 at 2.62 and 2 at 3.03 Å) and 5 Te (1 at 2.73, 2 at 2.78 and 2 at 2.94 Å) [1 more Te at 3.34 Å]", "Te1": "3 Co (1 at 2.57 and 2 at 2.58 Å) and 1 Ti at 2.73 Å", "Te2": "3 Co (2 at 2.53 and 1 at 2.54 Å) and 2 Ti at 2.94 Å", "Te3": "2 Co at 2.53 and 2.55 Å and 2 Ti at 2.78 Å"}, "shortest_distances_of_other_pairs_Å": {"Ti–Ti": 3.84}, "lowest_mixture_of_other_formulas": [{"formula": "TiTe2", "space_group": "P-3m1", "share_of_atoms": 0.5, "formation_energy_eV_per_atom": -0.83, "structure_is_from": "the Materials Project"}, {"formula": "CoTe2", "space_group": "Pnnm", "share_of_atoms": 0.25, "formation_energy_eV_per_atom": -0.192, "structure_is_from": "the Materials Project"}, {"formula": "Co", "share_of_atoms": 0.25}], "energy_above_that_mixture_meV_per_atom": 71}, "structure": {"cell": {"a": 7.448, "b": 3.844, "c": 10.146, "beta": 106.86}, "sites": [["Co", "2e", 0.0347, 0.25, 0.4265], ["Co", "2e", 0.603, 0.25, 0.0851], ["Ti", "2e", 0.1839, 0.25, 0.6945], ["Te", "2e", 0.5599, 0.25, 0.8247], ["Te", "2e", 0.7365, 0.25, 0.5003], ["Te", "2e", 0.961, 0.25, 0.1669]], "relaxed_in": "r²SCAN+rVV10", "before_relaxation": {"source": "a calculated one from the Alexandria database", "space_group": "P2_1/m", "cell": {"a": 7.635, "b": 3.83, "c": 10.216, "beta": 108.89}, "sites": [["Co", "2e", 0.0302, 0.25, 0.4271], ["Co", "2e", 0.59, 0.25, 0.0839], ["Ti", "2e", 0.1887, 0.25, 0.7001], ["Te", "2e", 0.5649, 0.25, 0.8296], ["Te", "2e", 0.7441, 0.25, 0.5029], ["Te", "2e", 0.9448, 0.25, 0.163]]}}, "notes_on_the_results": {"notes": ["Through its 4 Te, Co1 shares edges with 2 Co and 3 Ti, and corners with 3 Co (Co–Te–Co 99 to 103°) and 2 Ti. Through its 4 Te, Co2 shares edges with 2 Co and 2 Ti, and corners with 3 Co (Co–Te–Co 96 to 103°) and 1 Ti. Through its 5 Te, Ti shares edges with 5 Co and 2 Ti, and corners with 3 Co.", "The strongest bonds, judged by their lengths, form layers, and the shortest contact between those is Te–Te at 3.88 Å.", "The formation energy is relative to ferromagnetic fcc Co (lower in r²SCAN+rVV10 than its usual form), ω-Ti (lower in r²SCAN+rVV10 than its usual form) and trigonal Te.", "The magnetic order is undecided, since the lowest states are too close to rank with confidence.", "Against the structure on which the magnetic orders were first compared, the lowest one's relaxation strains the crystal by up to 1.5% and shifts atoms by up to 0.13 Å."]}, "run_times": {"relaxation_and_ground_state": ["The learned potential PET-OMat, first guess at the structure, which DFT may not use (12 atoms): 9 s on 4 vCPUs (Intel Xeon).", "r²SCAN+rVV10 single point (12 atoms, 36 k-points, spin-polarised): 51 s on 4 vCPUs (Intel Xeon).", "r²SCAN+rVV10 single point, 36 runs (light settings): from 11 s (12 atoms, 168 k-points, spin-polarised) to 1.8 min (24 atoms, 84 k-points, spin-polarised) on 16 vCPUs, summing to 25 min.", "r²SCAN+rVV10 relaxation, 10 runs (spin-polarised): from 41 s (24 atoms, 72 k-points, 8 steps) to 3.1 min (24 atoms, 168 k-points, 5 steps) on 16 vCPUs, summing to 13 min.", "r²SCAN+rVV10 single point, 2 runs (12 atoms, spin-polarised, light settings): 28 s (140 k-points) and 78 s (168 k-points) on 16 vCPUs (AMD EPYC).", "r²SCAN+rVV10 relaxation (12 atoms, 140 k-points, spin-polarised, 11 steps): 13 min on 16 vCPUs (AMD EPYC).", "r²SCAN+rVV10 single point with band energies (24 atoms, 168 k-points, bands at 156 k-points, spin-polarised): 86 s on 16 vCPUs (AMD EPYC).", "r²SCAN+rVV10 single point with density of states (24 atoms, 32 k-points, 256-point k-mesh for the density of states, spin-polarised): 83 s on 16 vCPUs (Intel Xeon).", "r²SCAN+rVV10+SOC single point with density of states (24 atoms, 32 k-points, 256-point k-mesh for the density of states): 2.5 min on 16 vCPUs (AMD EPYC).", "Together these used 16 vCPU-hours."]}}